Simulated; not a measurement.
{"formula": "Cs2CeIn2As4", "space_group": "C2/m", "property": "orbital make-up of the electronic states", "method": {"name": "r²SCAN+rVV10, with Löwdin's projections of the states", "program": "our DFT code", "known_error": "In our tests on 61 crystals, our DFT code and VASP agreed within 0.05 eV on a centre and 1 point on a share nine times in ten, but another choice of orbitals often changes a share by 10 to 60% of itself, and typically moves a centre by 0.1 eV, or by 0.3 for an early metal's d and 0.7 for a metal's p."}, "notes": ["Our DFT code projects the states on free atoms' orbitals, made orthogonal by Löwdin's method, and our own script averages over energy, so counts and shares are approximate.", "A shell's centre is the mean energy of the middle 80% of its filled states, over all its element's atoms, and its marks are the means around their 10% and 90% points. Its count includes its share of the bonds, so a formally empty shell has one too.", "Energies are from the valence-band top, and states are counted down to −12 eV, or −17 for Cs 5p, Ce 5d, In 5s, In 5p, As 4s and As 4p. A shell may have gaps between its marks, so its centre is a mean and needn't be a level. Weight in a distant band can pull a mark far out, and the centre too.", "The shares of the highest filled and the lowest empty state are means over any states that are degenerate with them. Those within 0.3 eV can differ, since a flatter band nearby can outweigh that state.", "The rest of the states lies in shells that aren't named, such as most elements' outer s, or in no orbital, as between the atoms. Most metals' empty p shells aren't projected on, so their neighbours' counts and shares take in part of that weight.", "The empty d shell of Cs isn't projected on, so the other atoms' shares take in part of that weight.", "The d shell of Ce is wide enough to take in part of the neighbours' states, so its weight in the filled states can be too high.", "These states are calculated without spin–orbit coupling, which would split Ce 4f, Cs 5p and In 5p.", "The remaining notes are on the crystal's structure and ground state.", "r²SCAN leaves the 4f electron of trivalent Ce at the Fermi level, which can make an insulator a metal. A partly filled 4f shell has several states in r²SCAN, and a calculation can end in one that is up to 0.1 eV per atom above the lowest."], "caution": "The crystal's structure or ground state is in some doubt; see the notes after the results.", "structure": {"cell": {"a": 16.13, "b": 4.332, "c": 8.568, "beta": 107.11}, "sites": [["Cs", "4i", 0.1298, 0, 0.553], ["Ce", "2a", 0, 0, 0], ["In", "4i", 0.3328, 0, 0.0296], ["As", "4i", 0.1989, 0, 0.1681], ["As", "4i", 0.4907, 0, 0.2242]], "relaxed_in": "r²SCAN+rVV10", "starting_structure": "a calculated one from the Alexandria database"}, "values": {"filled_shells": {"Cs 5p": {"electrons_per_atom": 5.9, "centre_eV": -8.92, "lower_mark_eV": -9.5, "upper_mark_eV": -8.7}, "Ce 5d": {"electrons_per_atom": 2.2, "centre_eV": null, "lower_mark_eV": null, "upper_mark_eV": -0.9}, "Ce 4f": {"electrons_per_atom": 1.1, "centre_eV": -0.49, "lower_mark_eV": -1.5, "upper_mark_eV": -0.1}, "In 5s": {"electrons_per_atom": 1.0, "centre_eV": -5.88, "lower_mark_eV": -11.0, "upper_mark_eV": -4.1}, "In 5p": {"electrons_per_atom": 1.7, "centre_eV": null, "lower_mark_eV": null, "upper_mark_eV": -1.3}, "As 4s": {"electrons_per_atom": 1.6, "centre_eV": -9.78, "lower_mark_eV": -11.2, "upper_mark_eV": -5.8}, "As 4p": {"electrons_per_atom": 3.9, "centre_eV": -1.69, "lower_mark_eV": -4.3, "upper_mark_eV": -0.5}}, "shares_within_0.3_eV_of_the_valence_band_top_percent": {"As 4p": 63, "Ce 4f": 31, "Ce 5d": 2, "In 5p": 1, "the rest": 4}, "shares_within_0.3_eV_of_the_conduction_band_bottom_percent": {"Ce 4f": 94, "As 4p": 3, "In 5p": 1, "Ce 5d": 1, "the rest": 1}, "shares_of_the_highest_filled_state_percent": {"As 4p": 56, "Ce 4f": 41, "the rest": 2}, "shares_of_the_lowest_empty_state_percent": {"Ce 4f": 90, "As 4p": 3, "In 5p": 3, "In 5s": 2, "As 4s": 1, "the rest": 2}}, "ground_state": {"method": "r²SCAN+rVV10", "program": "our DFT code", "energy_above_hull_meV_per_atom": 5, "magnetic_order": "none"}, "notes_on_the_results": {"notes": ["Part of Ce 5d lies far down, among the s bands, which pull its lower mark down to −9.2 eV, and can pull its centre too, which comes out at −2.66 eV, so neither is given as a value.", "Part of In 5p lies far down, among the s bands, which pull its lower mark down to −10.5 eV, and can pull its centre too, which comes out at −4.42 eV, so neither is given as a value.", "The highest energy at which Cs 5p holds most of the states is −8.46 eV, and the next band begins 2.70 eV above that.", "The remaining notes are on the crystal's structure and ground state.", "At its size, the gap in r²SCAN+rVV10 is typically 20 to 40% too narrow, by our tests, and can be under half the real one.", "Its Ce comes out tetravalent, with no moment, which is doubtful in a compound without N, O, F or Cl: in our tests Ce was trivalent in all 30 such compounds that had a gap and a measured structure, though most of their formulas ask for that. So the real crystal, if it exists, may have moments on Ce, and then a narrower gap or none, whatever the method's usual error."]}, "run_times": {"this_property": ["Our DFT code, r²SCAN+rVV10 single point with density of states (9 atoms, 196 k-points, 1,183-point k-mesh for the density of states): 71 s on 16 vCPUs (Intel Xeon)."]}}